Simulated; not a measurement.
{"formula": "BiAlO3", "space_group": "P2_1/c", "property": "band gap under pressure", "method": {"name": "r²SCAN, from cells of slightly less and more volume with the shape and atoms relaxed, at 0 K", "program": "dft", "known_error": "In our tests of r²SCAN on nine mostly stiff crystals without moments, the gap's dE/d ln V was on average 1.0 eV from the measured one and its dE/dP 7 meV per GPa, though a soft crystal's error per GPa can be many times that."}, "notes": ["The slopes leave out spin–orbit coupling, which can change them.", "The remaining notes are on the crystal's structure and ground state.", "With spin–orbit coupling a gap in r²SCAN is usually too narrow, so it needn't be nearer the real one than the gap without."], "caution": "Some of these results are doubtful; see the notes after them.", "structure": {"cell": {"a": 7.154, "b": 5.027, "c": 8.712, "beta": 117.71}, "sites": [["Bi", "4e", 0.2103, 0.2235, 0.1193], ["Al", "4e", 0.4057, 0.7399, 0.4871], ["O", "4e", 0.1531, 0.6453, 0.472], ["O", "4e", 0.3348, 0.0708, 0.382], ["O", "4e", 0.4769, 0.5474, 0.3478]], "relaxed_in": "r²SCAN", "starting_structure": "a calculated one from the Alexandria database"}, "values": {"gap_slope_with_pressure_meV_per_GPa": null, "gap_slope_with_log_volume_eV": null, "least_direct_gap_slope_with_log_volume_eV": null, "hydrostatic_bulk_modulus_GPa": 31.6}, "ground_state": {"method": "r²SCAN", "program": "dft", "energy_above_hull_meV_per_atom": 103, "band_gap_eV": 3.41, "band_gap_with_spin_orbit_eV": 3.17, "magnetic_order": "none"}, "notes_on_the_results": {"notes": ["With 2% less and more volume (steps of 0.02 in ln V), and the shape and atoms relaxed, the pressure changes by +0.58 and −0.69 GPa, which is a bulk modulus of 31.6 GPa. Each 1% of volume changes a by 0.00%, b by 0.13% and c by 1.19%, and the angles too.", "The r²SCAN gap changes by +113 meV when squeezed and by −90 meV when stretched. Those make no single slope. The squeezed side alone gives a dE/d ln V of −5.66 eV and the stretched side −4.49, and neither counts as a result.", "The least direct gap changes by +77 meV when squeezed and by −67 meV when stretched. Those make no single slope. The squeezed side alone gives a dE/d ln V of −3.87 eV and the stretched side −3.36, and neither counts as a result.", "The remaining notes are on the crystal's structure and ground state.", "Another structure of this formula, one built by analogy with a form of BiGaO₃, in space group Pcca, lies 57 meV per atom below the crystal.", "Another structure of this formula, a measured one (COD 4002369) in space group R3c, lies 50 meV per atom below the crystal.", "Without spin–orbit coupling, a wide gap in r²SCAN of an oxide of Bi is typically within about 10% of the measured edge of absorption."]}, "run_times": {"this_property": ["r²SCAN relaxation in a fixed cell, 9 runs (20 atoms, 144 k-points): from 13 s (3 steps) to 50 s (6 steps) on 16 vCPUs, summing to 3.2 min.", "r²SCAN single point with band energies, 3 runs (20 atoms, 36 k-points, bands at 61 k-points): 6 to 10 s each on 16 vCPUs (AMD EPYC), summing to 22 s.", "Together these used 57 vCPU-minutes."]}}